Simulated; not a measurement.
{"formula": "Ca2Co3O8", "space_group": "P-1", "property": "quasiparticle band gap", "method": {"name": "G₀W₀ from r²SCAN, without phonons or spin–orbit coupling, but for the values that name the coupling", "program": "VASP 6.6.1", "known_error": "In our tests on 16 magnetic insulators of 3d metals, G₀W₀ from r²SCAN missed the measured gap, mostly an optical one, by 0.35 eV on average and by 1.1 at worst, and was usually too narrow."}, "notes": ["The d orbitals of Co are filled as in the ground state, but neither r²SCAN nor G₀W₀ has a U.", "VASP gives the quasiparticle levels, in the ground state's magnetic order, and our own scripts extrapolate them in k-points and basis and interpolate them between k-points.", "Coordinates of k are in the reciprocal axes of the conventional cell.", "The remaining notes are on the crystal's structure and ground state.", "r²SCAN+U can choose the wrong magnetic order, or give one to a crystal that really has none.", "With a U, an order of the d orbitals can distort a crystal far more than it really does."], "caution": "Some of these results are doubtful; see the notes after them.", "structure": {"cell": {"a": 4.899, "b": 5.729, "c": 6.114, "alpha": 116.89, "beta": 107.35, "gamma": 90.07}, "sites": [["Ca", "2i", 0.1725, 0.7216, 0.4505], ["Co", "1a", 0, 0, 0], ["Co", "2i", 0.4951, 0.2559, 0.0006], ["O", "2i", 0.1059, 0.6824, 0.8093], ["O", "2i", 0.1153, 0.1237, 0.8021], ["O", "2i", 0.4036, 0.0887, 0.1924], ["O", "2i", 0.4644, 0.5895, 0.2052]], "relaxed_in": "r²SCAN+U (U = 2.3 eV on Co)", "starting_structure": "a calculated one from the Materials Project"}, "values": {"band_gap_eV": 1.28, "gap_type": "direct, or nearly so", "valence_top_at": "zone-boundary point k = (0.5, 0, 0)", "conduction_bottom_at": "zone-boundary point k = (0.5, 0, 0)", "least_direct_gap_eV": 1.28, "numerical_error_eV": 0.12, "band_gap_with_spin_orbit_eV": 1.28, "band_gap_in_r²SCAN_eV": 0.71, "distance_between_the_two_spins'_valence_tops_eV": 0.04, "distance_between_the_two_spins'_conduction_bottoms_eV": 0.21, "quasiparticle_weight_at_valence_top": 0.63, "quasiparticle_weight_at_conduction_bottom": 0.62}, "ground_state": {"method": "r²SCAN+U", "program": "our DFT code", "energy_above_hull_meV_per_atom": 40, "band_gap_eV": 1.53, "magnetic_order": "ferrimagnetic", "kind_of_order_is_decided_in_this_method": false}, "notes_on_the_results": {"notes": ["Both edges belong to the minority spin.", "Other k-points, in another valley or along a flat band, lie so near an edge in energy that whether the gap is direct is too close to tell.", "The valence top of the minority spin lies 0.04 eV above the other spin's, and the conduction bottom of the minority spin lies 0.21 eV below the other spin's. So either spin may have the valence top, whichever is named here. The two bottoms lie 0.08 eV apart in r²SCAN+U and 0.15 eV apart in r²SCAN.", "By their charge within the atoms' spheres, the states at the top are 52% Co d and 36% O p, and those at the bottom 67% Co d and 21% O p. Those at the other spin's bottom are 66% Co d and 22% O p. In these runs r²SCAN's own gap is 0.71 eV. The electrons' permittivity ε∞, in the RPA on r²SCAN's orbitals, is 6.8 on the finest mesh, and 7.2 on the one before. The quasiparticles' weights Z are 0.63 at the top and 0.62 at the bottom.", "Convergence: meshes of 8 and 12 k-points, with the screening and the empty bands cut off at 100 eV, put the two edge states 1.45 eV apart. Extrapolating the mesh changes that by −0.05 eV, and extrapolating the basis by −0.12 eV. These steps are numerical, and only their sum is G₀W₀'s gap. The basis's effect was found on a coarse mesh, with cutoffs of up to 380 eV, and carried to these states by a fit on their orbitals. The gap's numerical error is about ±0.12 eV, mostly from the k-mesh. The error of the conduction bottoms' distance is about ±0.09 eV.", "With spin–orbit coupling and the spins along c, the gap is 1.28 eV and the two spins' conduction bottoms lie 0.21 eV apart. The shifts are those of like states in self-consistent r²SCAN+U, at the edges' k-points and others near them in energy. That run has a U of 4 eV, starts from the collinear filling of the d orbitals, and tries no other.", "The remaining notes are on the crystal's structure and ground state.", "The crystal's relaxation began in space group C2/m with 13 atoms in the primitive cell, and didn't keep that symmetry.", "Learned potentials relaxed some other structures of this formula and put them higher, and DFT didn't calculate them, so one may still be lower.", "The magnetic order is undecided, since the lowest states are too close to rank with confidence."]}, "run_times": {"this_property": ["Our DFT code, r²SCAN+U single point with band energies (13 atoms, 288 k-points, bands at 5 k-points, spin-polarised): 34 s on 16 vCPUs (Intel Xeon)."]}}